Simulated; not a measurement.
{"formula": "CsLi2BaBr5", "space_group": "P4/mmm", "property": "orbital make-up of the electronic states", "method": {"name": "r²SCAN+rVV10, with Löwdin's projections of the states", "program": "our DFT code", "known_error": "In our tests on 61 crystals, our DFT code and VASP agreed within 0.05 eV on a centre and 1 point on a share nine times in ten, but another choice of orbitals often changes a share by 10 to 60% of itself, and typically moves a centre by 0.1 eV, or by 0.3 for an early metal's d and 0.7 for a metal's p."}, "notes": ["Our DFT code projects the states on free atoms' orbitals, made orthogonal by Löwdin's method, and our own script averages over energy, so counts and shares are approximate.", "A shell's centre is the mean energy of the middle 80% of its filled states, over all its element's atoms, and its marks are the means around their 10% and 90% points. Its count includes its share of the bonds, so a formally empty shell has one too.", "Energies are from the valence-band top, and states are counted down to −17 eV. A shell may have gaps between its marks, so its centre is a mean and needn't be a level. Weight in a distant band can pull a mark far out, and the centre too.", "The shares of the highest filled and the lowest empty state are means over any states that are degenerate with them. Those within 0.3 eV can differ, since a flatter band nearby can outweigh that state.", "The rest of the states lies in shells that aren't named, such as most elements' outer s, or in no orbital, as between the atoms. At the lowest empty state it is so large that the named shells are a poor description. Most metals' empty p shells aren't projected on, so their neighbours' counts and shares take in part of that weight.", "The empty d shell of Ba is projected on for the shares, and not for the counts.", "The empty d shell of Cs isn't projected on, so the other atoms' shares take in part of that weight.", "The d shell of Ba is wide enough to take in part of the neighbours' states, so its weight in the filled states can be too high.", "These states are calculated without spin–orbit coupling, which would split Ba 5p, Br 4p and Cs 5p.", "The remaining notes are on the crystal's structure and ground state.", "The gap of a halide in r²SCAN+rVV10 is typically 25 to 35% too narrow, by our tests."], "values": {"filled_shells": {"Cs 5p": {"electrons_per_atom": 6.0, "centre_eV": -6.47, "lower_mark_eV": -6.5, "upper_mark_eV": -6.4}, "Ba 5p": {"electrons_per_atom": 6.0, "centre_eV": -11.15, "lower_mark_eV": -11.6, "upper_mark_eV": -11.0}, "Br 4p": {"electrons_per_atom": 5.8, "centre_eV": -1.11, "lower_mark_eV": -2.2, "upper_mark_eV": -0.3}}, "shares_within_0.3_eV_of_the_valence_band_top_percent": {"Br 4p": 98, "Ba 5d": 1, "the rest": 1}, "shares_within_0.3_eV_of_the_conduction_band_bottom_percent": {"Ba 5d": 65, "Br 4p": 8, "the rest": 28}, "shares_of_the_highest_filled_state_percent": {"Br 4p": 99, "the rest": 1}, "shares_of_the_lowest_empty_state_percent": {"Ba 5d": 50, "Br 4p": 4, "the rest": 46}}, "structure": {"cell": {"a": 5.279, "c": 9.999}, "sites": [["Cs", "1a", 0, 0, 0], ["Li", "2h", 0.5, 0.5, 0.2462], ["Ba", "1b", 0, 0, 0.5], ["Br", "1c", 0.5, 0.5, 0], ["Br", "4i", 0, 0.5, 0.3021]], "relaxed_in": "r²SCAN+rVV10", "starting_structure": "a calculated one from the Alexandria database"}, "ground_state": {"method": "r²SCAN+rVV10", "program": "our DFT code", "energy_above_hull_meV_per_atom": 8, "magnetic_order": "none"}, "notes_on_the_results": {"notes": ["The highest energy at which Cs 5p holds most of the states is −6.38 eV, and the next band begins 3.50 eV above that. The highest energy at which Ba 5p holds most of the states is −10.93 eV, and the next band begins 4.35 eV above that."]}, "run_times": {"this_property": ["Our DFT code, r²SCAN+rVV10 single point with density of states, 2 runs (9 atoms, 75 k-points, 726-point k-mesh for the density of states): 9 to 12 s each on 16 vCPUs (Intel Xeon).", "Of these, the runs added for the analysis of the shells (methods run: r²SCAN+rVV10) used 2.4 vCPU-minutes.", "Of these, the runs added for the analysis of the band edges (methods run: r²SCAN+rVV10) used 3.2 vCPU-minutes.", "A calculation may also rest on runs that weren't added for it."]}}